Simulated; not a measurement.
{"conductor": "Au (fcc)", "fault": "intrinsic stacking fault on (1 1 1), with the vector 1/6[1 1 -2]", "series": ["Planar faults in Au (fcc)", "The intrinsic stacking fault on (1 1 1), with the vector 1/6[1 1 -2], in fcc conductors"], "method_of_the_energies": "Plane-wave PAW DFT in our DFT code, at 0 K, without vibrations or spin–orbit coupling. The periodic cell has 18 atoms, and two faults about 21 Å apart, which an inversion makes alike. r²SCAN relaxed its atoms (to 0.015 eV/Å, on a coarser mesh, and without the program's test for saddles) and its third vector. The energies are single points on a mesh of 5,328 k-points in the whole zone, in 3 layers along the normal, with a Gaussian smearing of 0.15 eV extrapolated to none, and with the search for lower electronic states on. Those in PBEsol and RPBE are on r²SCAN's structures, scaled evenly to each method's own bulk volume. The plane waves fade out smoothly around 450 eV in r²SCAN, 450 eV in PBEsol and 450 eV in RPBE. The fault's energy is the excess over the perfect crystal, on the same k-points in the plane, so that much of their error cancels.", "method_of_the_resistance": "Landauer transmission at zero bias between two semi-infinite perfect crystals, from plane-wave PAW DFT in our DFT code, in r²SCAN, PBEsol, LAK (the meta-GGA of Lebeda, Aschebrock and Kümmel) and PBEsol+SOC (with spin–orbit coupling), all on one structure. The junction's potential comes from a slab of 22 atoms, with about 15 Å or more of each crystal, k-points that span 38 Å or more, a Gaussian smearing of 0.1 eV and no search for lower electronic states. The program then solved that slab again with Fermi–Dirac occupations at 300 K, on k-points that it chose for an error of 2% in the resistance (2304 inequivalent ones in r²SCAN, where the table of runs counts the first run's). Each crystal's potential comes from a bulk run of its own. The plane waves fade out smoothly around 420 eV in r²SCAN, 330 eV in PBEsol, 570 eV in LAK and 330 eV in PBEsol+SOC. The conductance per area, G, is averaged over the electrons' energies at 300 K, with the atoms at rest, and is summed over 2,158 inequivalent k-points in r²SCAN, which the program refined. With G₁ and G₂ the perfect crystals' ballistic conductances, the specific resistance is 1/G − (1/G₁ + 1/G₂)/2, a formula that takes the arriving electrons' directions to be randomised. 1 fΩ m² is 10⁻¹⁵ Ω m². The junction is one fault of the periodic cell, cut midway to the next on each side, and not relaxed again.", "structure_found_by": "The crystal above a plane was moved by the vector. r²SCAN relaxed that from a shaken start, in its smallest repeat. So it's the sharp fault, with no search for a wider or rebuilt one.", "tests": "For four faults in Cu, Ru and NiAl, a cell about 1.5 times as long, on finer meshes, changed the energy by under 1% and the resistance by under 3%. On 15 ordered grain boundaries in 11 conductors, 25 Å of each crystal in the slab changed the resistance by at most 0.5%. As a second code, SIESTA with TBtrans repeated 21 of our smaller general boundaries and faults in PBEsol, on the same structures and by the same formula. Of those, 9 had guests, and all were drawn at random. Our DFT code's whole resistance differed from SIESTA's by a median 0.9%, and by at most 19%.", "lab_check": "This method missed its lab check. Aluminium's coherent twin resisted 9 times as much as in its one measurement, in each of two programs. Stacking faults in Al and Au differed from uncertain measurements by a factor of 1.5 on average. These energies haven't been compared with measurements.", "geometry": {"r²SCAN_lattice_constants_A": [4.124, 4.124, 4.124], "further_slide_as_it_relaxed_A": 0.1}, "energy_J_m2": {"r²SCAN": 0.032, "PBEsol": 0.033, "RPBE": 0.026}, "resistance": {"r²SCAN": {"specific_resistance_fOhm_m2": 0.0695, "conductance_per_fOhm_m2": 0.7977, "perfect_crystal's_ballistic_conductance_per_fOhm_m2": 0.845, "percent_of_channels_reflected": 5.55, "program's_estimate_of_the_k_sum's_error_in_the_conductance_percent": 0.7}, "PBEsol": {"specific_resistance_fOhm_m2": 0.0793, "conductance_per_fOhm_m2": 0.7874, "perfect_crystal's_ballistic_conductance_per_fOhm_m2": 0.84, "percent_of_channels_reflected": 6.24, "program's_estimate_of_the_k_sum's_error_in_the_conductance_percent": 0.3}, "LAK": {"specific_resistance_fOhm_m2": 0.0563, "conductance_per_fOhm_m2": 0.8106, "perfect_crystal's_ballistic_conductance_per_fOhm_m2": 0.849, "percent_of_channels_reflected": 4.57, "program's_estimate_of_the_k_sum's_error_in_the_conductance_percent": 0.7}, "PBEsol+SOC": {"specific_resistance_fOhm_m2": 0.0993, "conductance_per_fOhm_m2": 0.7742, "perfect_crystal's_ballistic_conductance_per_fOhm_m2": 0.839, "percent_of_channels_reflected": 7.68, "program's_estimate_of_the_k_sum's_error_in_the_conductance_percent": 0.2}}, "its_range_across_methods_as_percent_of_their_mean": 56.4, "resistivity_that_one_such_fault_across_a_line_every_10_nm_would_add_uOhm_cm": {"r²SCAN": 0.695, "PBEsol": 0.793, "LAK": 0.563, "PBEsol+SOC": 0.993}, "copper_by_the_same_methods": {"of": "the same fault", "specific_resistance_fOhm_m2": {"r²SCAN": 0.0536, "PBEsol": 0.0557, "LAK": 0.0543}, "this_one's_over_that": {"r²SCAN": 1.3, "PBEsol": 1.4, "LAK": 1.0}}, "the_fault": {"about": "In r²SCAN, against the perfect crystal with as many atoms. An atom is disturbed if its dozen or so nearest neighbours lie, as a root mean square, over 0.29 Å from their places on either side.", "repeat's_area_A2": 7.4, "excess_volume_A3_per_A2": 0.05, "disturbed_atoms_per_nm2": 27.2, "thickness_of_their_layer_A": 2.4, "change_in_pairs_within_3.52_A_per_nm2": {"Au–Au": 0.0}, "shortest_distances_A": {"Au–Au": {"here": 2.91, "in_the_bulk": 2.92}}, "roomiest_hole's_distance_to_its_atoms_A": {"here": 2.07, "in_the_bulk": 2.06}}, "structure": {"repeat_in_the_plane_A": [[2.9164, 0.0, 0.0], [1.4582, 2.5257, 0.0]], "lower_crystal": {"fills_the_heights_below_A": -1.191, "vectors_A": [[-1.4582, -2.5257, 0.0], [1.4582, -2.5257, 0.0], [0.0, -1.6838, 2.3813]], "atoms_A": [["Au", 0.0, 0.0, 0.0]]}, "atoms_between_A": [["Au", 0.0, 0.0, 0.0], ["Au", 1.46, 0.852, 2.382], ["Au", 2.918, 1.704, 4.765], ["Au", 2.919, 0.028, 7.147], ["Au", 1.458, 0.877, 9.539], ["Au", 2.916, 0.035, 11.943], ["Au", 1.457, 0.884, 14.335], ["Au", 2.916, 1.732, 16.716], ["Au", 2.916, 0.055, 19.098], ["Au", 1.458, 0.904, 21.481]], "upper_crystal": {"fills_the_heights_above_A": 22.671, "vectors_A": [[-1.4582, -2.5257, 0.0], [1.4582, -2.5257, 0.0], [0.0, -1.6838, 2.3813]], "atoms_A": [["Au", 1.458, 0.904, 21.481]]}}, "run_times": ["r²SCAN relaxation of the bulk, in our DFT code (1 atoms): 7 s on 16 vCPUs (AMD EPYC).", "r²SCAN relaxation of the faulted cell, in our DFT code (18 atoms): 19 s on one H100.", "r²SCAN single points of the grains' perfect crystals, in our DFT code, 2 runs (1 atoms): 9 to 32 s each on one H200.", "r²SCAN single point of the bicrystal, in our DFT code (18 atoms): 71 s on one H200.", "PBEsol relaxation of the bulk, in our DFT code (1 atoms): 6 s on one H200.", "PBEsol single point of the bicrystal, in our DFT code (18 atoms): 63 s on one H200.", "PBEsol single points of the grains' perfect crystals, in our DFT code (1 atoms): 24 s on one H200.", "RPBE relaxation of the bulk, in our DFT code (1 atoms): 7 s on one H200.", "RPBE single point of the bicrystal, in our DFT code (18 atoms): 66 s on one H200.", "RPBE single points of the grains' perfect crystals, in our DFT code (1 atoms): 25 s on one H200.", "r²SCAN transmission in our DFT code (22 atoms): 84 s on one H200.", "PBEsol transmission in our DFT code (22 atoms): 67 s on one H200.", "LAK transmission in our DFT code (22 atoms): 152 s on one H200.", "PBEsol+SOC transmission in our DFT code (22 atoms): 211 s on one H200."]}